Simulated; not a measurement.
{"formula": "Fe3Se4", "space_group": "I4_1", "property": "magnetocrystalline anisotropy and orbital moments", "method": {"name": "r²SCAN with spin–orbit coupling, by second variation with a local stand-in for r²SCAN's exchange–correlation kernel in the spins' response", "program": "dft", "known_error": "On insulators with first-row d³ or high-spin d⁵ ions in our tests, it missed the measured anisotropy by up to 0.35 meV per magnetic atom."}, "notes": ["Orbital moments are means over a site's atoms, within atomic spheres, in second variation, and positive where parallel to the atom's spin.", "The finest k-mesh has 360 points, with 198 empty bands and a smearing of 0.05 eV.", "The remaining notes are on the crystal's structure and ground state.", "A non-collinear magnetic order, of which none was calculated, may be lower.", "r²SCAN's large moments can open a gap in a chalcogenide or pnictide of Fe, Co or Ni that is really a metal, as FeSe is, though a real gap may also be over twice as wide.", "r²SCAN can choose the wrong magnetic order, or give one to a crystal that really has none."], "caution": "Some of these results are doubtful; see the notes after them.", "values": {"anisotropy_constant_MJ_per_m3": -0.39, "anisotropy_energy_meV_per_magnetic_atom": -0.15, "easy_plane_at_right_angles_to": "c", "direction_is_clear_of_the_known_error": false, "orbital_moments_μB": {"spins along c": {"Fe1": 0.06, "Fe2": 0.057}, "spins along [1 −0.06 0]": {"Fe1": 0.059, "Fe2": 0.062}}}, "structure": {"cell": {"a": 8.859, "c": 9.265}, "sites": [["Fe", "4a", 0, 0, 0], ["Fe", "8b", 0.1253, 0.2467, 0.1483], ["Se", "8b", 0.0031, 0.258, 0.3744], ["Se", "8b", 0.0206, 0.2621, 0.9151]], "relaxed_in": "r²SCAN", "starting_structure": "a calculated one from the Open Quantum Materials Database"}, "ground_state": {"method": "r²SCAN", "program": "dft", "energy_above_hull_meV_per_atom": 112, "magnetic_order": "antiferromagnetic"}, "notes_on_the_results": {"notes": ["In the calculated order, spins are opposed in all of the Fe1–Fe2 pairs at 2.67 Å and in all of the Fe2–Fe2 pairs at 2.79 Å. An element's sites are numbered as they come in the structure. The real crystal's pattern can be another.", "Spin–orbit coupling is added to the collinear state by second variation. In r²SCAN the spin moments within atomic spheres are Fe1 ±3.23, Fe2 ±3.10, Se1 ±0.05, Se2 ±0.04 μB. Without spin–orbit coupling, and on a rough k-mesh, the gap is about 0.4 eV.", "The spins come out lying in the plane at right angles to c. Along c they cost 0.148 meV per magnetic atom more, so K = −0.391 MJ/m³, to within about 0.039 from the k-points and their smearing. In our tests on insulators semilocal functionals have missed by as much as this K, so which direction is easiest is in some doubt.", "In meV per magnetic atom, the energy along [1 −0.06 0] less that along c is made of −0.133 from spin–orbit coupling in second variation and −0.015 from the dipolar fields of every atom's moment, an anion's too (without a sample's shape). Half the change in each element's spin–orbit energy is Fe −0.046, Se −0.085. That splits what two elements cause together equally between them, and would add up to the first part if second order were exact.", "The anisotropy is for 0 K, and includes the dipolar energy. We haven't tested the orbital moments against measurements. The anisotropy belongs to the distorted crystal, and can be quite different in space group I2_12_12_1, with which the relaxation began.", "The remaining notes are on the crystal's structure and ground state.", "The crystal's relaxation began in space group I2_12_12_1 with 14 atoms in the primitive cell, and didn't keep that symmetry.", "Another structure of this formula, one built by analogy with a form of Co₃Se₄, in space group Fd-3m, lies 55 meV per atom below the crystal.", "Another structure of this formula, a measured one (COD 1527086) in space group C2/m, lies 16 meV per atom below the crystal."]}, "run_times": {"this_property": ["r²SCAN single point with force-theorem magnetic anisotropy, 2 runs (14 atoms, 45 k-points, spin-polarised): 66 s and 8.2 min (360-point k-mesh for the non-self-consistent bands) on 16 vCPUs.", "pymatgen, Ewald sums of magnetic dipoles: 1 s on 4 vCPUs (AMD EPYC).", "Together these used 2.5 vCPU-hours."]}}